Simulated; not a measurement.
{"subject": "Diffusion of one Mo adatom on Al(111) with Sn in a quarter of its top layer", "series": ["Adatoms on Al(111) with Sn in a quarter of its top layer, in which the adatom changes", "Mo adatoms on Al(111), with a solute in a quarter of its top layer, in which the solute changes"], "substrate": "The cell has Al₆₀Sn₄ and one adatom, in 11.28 × 11.28 Å at 60°, and is 22.4 Å high. It was cut from the fcc crystal (a = 3.990 Å in r²SCAN+rVV10), with close-packed rows along x, and its lowest 32 atoms are held. The added element's arrangement is a chosen model, p(2×2), and wasn't compared with others, such as mixed, clustered or misfitted ones. The clean slab was relaxed in each semilocal method, also from one random shake, which found nothing lower by over 0.02 eV. The lowest site's slab was also relaxed without its adatom. That found nothing lower in r²SCAN+rVV10, PBEsol and RPBE, though in r²SCAN+rVV10, PBEsol and RPBE the whole top layer has moved with the adatom on it, which may depend on the cell's size. No other reconstruction was tried, whatever the real face does.", "method": {"r²SCAN+rVV10": "Plane-wave PAW in the DFT code, with a cutoff of 450 eV (the middle of a smooth one), 3 × 3 k-points centred on Γ, Gaussian smearing of 0.15 eV extrapolated to zero, and a dipole correction. Spin is collinear, with a free moment. Each site and saddle is converged to 0.03 eV/Å on DFT's own forces, and each saddle's DFT curvature along its path is negative or nearly zero, unless a doubt says otherwise. Forces had an SCF tolerance of 1e-6 eV an atom, which is looser than the default. Each energy had the default, and the program's search for lower electronic states.", "PBEsol": "Converged in the same way at its own lattice constant (+0.6%), with a cutoff of 420 eV. r²SCAN+rVV10's points didn't give its barriers, so it had a search of its own, from those paths.", "RPBE": "Converged in the same way at its own lattice constant (+1.9%), with a cutoff of 420 eV. Its points began at r²SCAN+rVV10's, and it had no search of its own for other sites or paths.", "search": "The learned potential PET-MAD-S v1.6.0 and then PET-OMat-S v1.0.0, corrected to this case's 75 r²SCAN+rVV10 points, proposed the structures. From 8 unlike places it found 3 sites and traced 2 paths between sites, and 3 exchanges with one surface atom, of which DFT followed the lowest if it came within about 0.6 eV of the hops. Every energy here is DFT's, but which sites a saddle joins, and the stability of each point in other directions, rest on that corrected potential.", "left_out": "The energies have no zero-point or thermal part, and no spin–orbit coupling. The cell is neutral, and the surface has no defects but those named."}, "known_errors": ["No measurement on a strained, capped, alloyed or partly covered metal was compared. Against 87 measured barriers on flat faces, mostly of metals, r²SCAN+rVV10's median error is 26% (0.08 eV), more often too high than too low, which misses our mark of 20%. Between cases that share an adatom or a substrate and differ by over 0.1 eV, it has the right order in 169 of 186 pairs, with a mean error of 47% of the mean difference. The measurements have errors too, and those of different laboratories sometimes differ severalfold. On the 67 that all three have, the median errors are 25% in r²SCAN+rVV10, 26% in PBEsol and 19% in RPBE.", "Against 26 measured adsorption energies of metal atoms, nearly all on metals, r²SCAN+rVV10's median error is 26% (0.53 eV; always guessing the measured median gives 15%), and it binds too strongly in 21. That misses our mark of 10%.", "A harder search from other starts, begun on another potential, was made for 24 random cases of this sort. It changed none of 31 barriers by over 0.03 eV, and 2 more had a value in only one of the searches. Rearranged structures are only met by chance, and it met one over 0.1 eV below the usual search's lowest in 1 of those cases. In one its lowest site was 1.6 eV (20%) higher.", "In 15 random cases on flat metals, two more layers with a finer k-mesh and more vacuum changed barriers by a mean of 0.01 eV (2% of their mean size) and at most 0.03 eV, and adsorption energies by a mean of 0.04 eV (1% or less of their mean size) and at most 0.14 eV. In 1 case the larger cell gave no barrier. In one more the two cells' lowest sites were unlike structures, 2.8 eV apart.", "In 11 random cases on flat metals, a wider cell changed barriers by a mean of 0.01 eV (3% of their mean size) and at most 0.07 eV, and adsorption energies by a mean of 0.04 eV (1% of their mean size) and at most 0.11 eV. In one more the two cells' lowest sites were unlike structures, 1.1 eV apart."], "meanings": "An adsorption energy is from the clean slab and the free atom, and is negative where the atom binds. A barrier for hopping is the highest saddle on the lowest route that was found from the adatom's lowest site to a copy of it, less that site's energy. A structure counts as rearranged, and not as a site, if an atom of the slab has left its place, or if the adatom lies over 2 Å below where it would touch the slab from above (by covalent radii).", "doubts": ["Some of these results are doubtful; see the notes after them."], "energies_eV": {"barrier for hopping, in the easiest direction": {"r²SCAN+rVV10": 1.3, "PBEsol": 1.208, "RPBE": 1.217}, "adsorption energy": {"r²SCAN+rVV10": -4.125, "PBEsol": -5.157, "RPBE": -4.042}, "energy after an exchange, from the adatom's lowest site": {"r²SCAN+rVV10": -2.073}, "adsorption energy in the rearranged structure": {"r²SCAN+rVV10": -6.048}}, "not_found": ["The barrier for exchange with a surface atom isn't given, as the searches disagree on the route. r²SCAN+rVV10's has its top at 0.50 eV, and at 0.51 in PBEsol, whose own search found another at 0.35. Which of them is right wasn't settled."], "agreement_between_methods": ["The barrier for hopping spans 0.092 eV among these 3 methods, or 7% of their mean size.", "The adsorption energy spans 1.115 eV among these 3 methods, or 25% of their mean size.", "They agree on the sign of each energy that more than one of them gives."], "rates_per_second": {"about": "At 25, 100, 250 and 400 °C, for crossing one copy of that saddle from the site that its barrier counts from, by transition-state theory with no tunnelling or recrossing. The prefactors haven't been checked against measurements, and an error of 0.1 eV in a barrier changes a rate 49-fold at 25 °C and 5.6-fold at 400 °C.", "hopping, in the easiest direction": {"prefactor": "6.2e12, 7.8e12, 1.1e13, 1.4e13 (assumed to be kT/h, so these rates may be tenfold off or more)", "r²SCAN+rVV10": "6.6e-10, 2.2e-5, 3.3e0, 2.6e3", "PBEsol": "2.4e-8, 3.8e-4, 2.5e1, 1.3e4", "RPBE": "1.7e-8, 2.8e-4, 2.1e1, 1.1e4", "fastest_over_slowest": "36, 17, 7.7, 4.9"}}, "routes_in_r²SCAN+rVV10": {"barrier for hopping, in the easiest direction": "Routes of this height span the whole plane. On the corrected potential one of them has 4 moves, of 0.4, 3.3, 3.3 and 0.4 Å, and advances by (-2.8, 4.9) Å."}, "sites_and_saddles_in_r²SCAN+rVV10": {"lowest site": {"nearest_neighbours_A": "3 Al at 2.57, 1 Al at 2.67, 2 Sn at 2.68, 1 Sn at 2.69", "height_over_the_clean_slab's_outermost_atom_A": 0.29, "most_displaced_atom_of_the_slab": "Al, by 1.31 Å, with its neighbours 2 Al at 2.69, 1 Al at 2.70, 2 Al at 2.74, 1 Al at 2.79, 1 Al at 2.88, 1 Sn at 3.15 Å", "adatom's_Hirshfeld_moment_muB": 0.0, "change_in_the_work_function_eV": 0.0, "atoms_around_the_adatom_A": "Mo 0.00 0.00 0.00; Al 1.84 1.35 -1.16; Al -2.09 0.92 -1.16; Al 0.25 -2.27 -1.16; Al 0.00 0.00 -2.67; Sn -0.34 2.62 0.47; Sn -2.10 -1.61 0.47; Sn 2.44 -1.01 0.47"}, "saddle of the hop": {"energy_over_the_lowest_site_eV": 1.3, "nearest_neighbours_A": "1 Al at 2.34, 1 Al at 2.70, 1 Al at 2.74, 1 Sn at 2.83, 1 Sn at 2.93", "height_over_the_clean_slab's_outermost_atom_A": 0.51, "most_displaced_atom_of_the_slab": "Al, by 0.81 Å", "adatom's_Hirshfeld_moment_muB": 1.17, "cell's_moment_muB": 1.15, "change_in_the_work_function_eV": -0.08, "adatom's_rough_share_of_the_motion_along_the_path": 0.26, "atoms_around_the_adatom_A": "Mo 0.00 0.00 0.00; Al -0.66 0.13 -2.24; Al 1.20 -1.99 -1.38; Al 1.20 2.03 -1.38; Sn 2.83 0.01 0.02; Sn -2.92 0.04 0.03; Al -1.53 -2.22 -1.20; Al -1.57 2.40 -1.17; Al 1.21 -0.76 -3.93"}, "saddle of the exchange, whose barrier isn't given": {"energy_over_the_lowest_site_eV": 0.496, "nearest_neighbours_A": "1 Al at 2.54, 1 Al at 2.57, 1 Al at 2.58, 1 Al at 2.71, 1 Sn at 2.73, 1 Sn at 2.77, 1 Sn at 2.81", "height_over_the_clean_slab's_outermost_atom_A": 0.2, "most_displaced_atom_of_the_slab": "Al, by 1.76 Å, with its neighbours 1 Al at 2.61, 1 Al at 2.62, 1 Al at 2.70, 1 Al at 2.78, 1 Sn at 2.95, 1 Al at 2.95 Å", "adatom's_Hirshfeld_moment_muB": 0.0, "change_in_the_work_function_eV": 0.0, "adatom's_rough_share_of_the_motion_along_the_path": 0.08, "atoms_around_the_adatom_A": "Mo 0.00 0.00 0.00; Al 2.07 0.85 -1.20; Al 0.16 -2.28 -1.16; Al -2.18 0.66 -1.21; Al 0.01 -0.09 -2.71; Sn 2.28 -1.36 0.64; Sn -1.09 2.46 0.66; Sn -2.10 -1.80 0.47; Al 1.14 3.28 -1.09"}, "end of the exchange": {"energy_over_the_lowest_site_eV": -2.073, "nearest_neighbours_A": "2 Al at 2.62, 1 Al at 2.63, 4 Al at 2.74, 2 Al at 2.76", "height_over_the_clean_slab's_outermost_atom_A": -1.28, "most_displaced_atom_of_the_slab": "Sn, by 3.54 Å, with its neighbours 1 Al at 2.84, 2 Al at 2.86, 2 Sn at 3.33 Å", "adatom's_Hirshfeld_moment_muB": 0.0, "change_in_the_work_function_eV": -0.02, "atoms_around_the_adatom_A": "Mo 0.00 0.00 0.00; Al 1.39 -0.79 -2.08; Al -1.39 -0.79 -2.08; Al 0.00 1.65 -2.05; Al -1.36 -2.36 0.26; Al 1.36 -2.36 0.26; Al 1.41 2.33 0.26; Al -1.41 2.33 0.26; Al -2.75 0.00 0.23; Al 2.75 0.00 0.23; Al 0.00 -3.28 -2.07; Al 2.86 1.66 -2.07; Al -2.86 1.66 -2.07; Sn 0.00 3.30 2.56"}, "rearranged structure": {"energy_over_the_lowest_site_eV": -1.922, "place": "beneath the surface", "nearest_neighbours_A": "1 Al at 2.69, 2 Al at 2.70, 1 Al at 2.73, 1 Sn at 2.73, 1 Al at 2.75, 1 Al at 2.78, 1 Al at 2.86, 1 Al at 2.88, 1 Sn at 2.91", "height_over_the_clean_slab's_outermost_atom_A": -1.15, "most_displaced_atom_of_the_slab": "Al, by 2.83 Å, with its neighbours 1 Al at 2.77, 2 Al at 2.78, 2 Al at 2.80, 1 Al at 2.82, 1 Al at 2.83, 1 Sn at 2.84, 1 Mo at 2.86, 1 Al at 2.88 Å", "adatom's_Hirshfeld_moment_muB": 0.0, "change_in_the_work_function_eV": 0.01, "atoms_around_the_adatom_A": "Mo 0.00 0.00 0.00; Al 1.38 -0.76 -2.18; Al -0.04 1.62 -2.16; Al -1.43 -0.81 -2.15; Al 1.35 -2.38 0.10; Sn 0.00 1.46 2.31; Al 2.74 0.04 0.12; Al -2.78 0.05 0.09; Al 1.42 2.47 0.07; Al -1.46 2.48 0.09; Sn -1.39 -2.29 1.13; Al -0.05 -3.21 -2.19; Al 2.83 1.69 -2.22; Al -2.92 1.71 -2.18"}}, "in_the_other_searches": {"PBEsol": {"lowest site": {"nearest_neighbours_A": "3 Al at 2.57, 1 Al at 2.64, 3 Sn at 2.68", "size_of_the_adatom's_moment_muB": 0.0}, "saddle of the easiest hop": {"place": "0.4 Å from a bridge", "nearest_neighbours_A": "1 Al at 2.37, 1 Al at 2.51, 1 Al at 2.66, 1 Sn at 2.72, 1 Sn at 2.88", "size_of_the_adatom's_moment_muB": 0.0}}}, "clean_surface": {"work_function_eV": {"r²SCAN+rVV10": 4.32, "PBEsol": 4.22, "RPBE": 4.01}}, "free_atom": {"moment_muB": {"r²SCAN+rVV10": 6.0, "PBEsol": 6.0, "RPBE": 6.0}}, "notes_on_the_results": {"doubts": ["r²SCAN+rVV10 converged on a lower saddle than the one given, which the search's last paths don't include, so it may have missed a lower route.", "PBEsol converged on a lower saddle than the one given, which the search's last paths don't include, so it may have missed a lower route.", "The search met a structure in which the atom has gone beneath the surface, or displaced or reacted with its atoms, and which is 1.92 eV lower in r²SCAN+rVV10 and 1.82 eV lower in PBEsol. So any barriers are those of a metastable adatom, and the barrier to that structure, which wasn't calculated, may be lower.", "At the lowest site one of the slab's atoms has moved by 1.3 Å, so the adatom is partly embedded or the surface has buckled under it."]}, "run_times": ["r²SCAN+rVV10 relaxation of a bulk metal in the DFT code (1 atoms): 7 s on 8 vCPUs (AMD EPYC).", "r²SCAN+rVV10 relaxation of a clean slab (64 atoms): 104 s on 16 vCPUs (AMD EPYC).", "search for sites and paths on the learned potential PET-MAD-S v1.6.0 (65 atoms): 1,453 s on 8 vCPUs (AMD EPYC).", "r²SCAN+rVV10 single points that steer the search in the DFT code, 19 runs (65 atoms): 11 to 20 s each on one H100.", "search for sites and paths on the learned potential PET-OMat-S v1.0.0, corrected to the DFT points so far, 24 runs (65 atoms): 245 to 1,593 s each on 8 vCPUs (AMD EPYC, Intel Xeon).", "r²SCAN+rVV10 points that settle a minimum, and its search for lower states, in the DFT code, 7 runs (65 atoms): 26 to 56 s each on one H100.", "r²SCAN+rVV10 points that settle a saddle, and its search for lower states, in the DFT code, 5 runs (65 atoms): 30 to 59 s each on one H100.", "r²SCAN+rVV10 single point of a clean slab, with the search for lower states, in the DFT code (64 atoms): 132 s on 16 vCPUs (AMD EPYC).", "r²SCAN+rVV10 states of a free atom in the DFT code (1 atoms): 25 s on 8 vCPUs (AMD EPYC).", "PBEsol relaxation of a bulk metal in the DFT code (1 atoms): 5 s on 8 vCPUs (AMD EPYC).", "PBEsol relaxation of a clean slab, 2 runs (64 atoms): 15 to 123 s each on 16 vCPUs (AMD EPYC, AMD EPYC 9755).", "PBEsol single point of a clean slab, with the search for lower states, in the DFT code (64 atoms): 96 s on 16 vCPUs (AMD EPYC).", "PBEsol states of a free atom in the DFT code (1 atoms): 10 s on 8 vCPUs (AMD EPYC).", "PBEsol points that settle a minimum, and its search for lower states, in the DFT code, 7 runs (65 atoms): 21 to 53 s each on one H100.", "PBEsol points that settle a saddle, and its search for lower states, in the DFT code, 22 runs (65 atoms): 20 to 45 s each on one H100.", "PBEsol single points that steer the search in the DFT code, 13 runs (65 atoms): 8 to 18 s each on one H100.", "RPBE relaxation of a bulk metal in the DFT code (1 atoms): 6 s on 8 vCPUs (AMD EPYC).", "RPBE relaxation of a clean slab, 2 runs (64 atoms): 13 to 85 s each on 16 vCPUs (AMD EPYC).", "RPBE single point of a clean slab, with the search for lower states, in the DFT code (64 atoms): 99 s on 16 vCPUs (AMD EPYC 9755).", "RPBE states of a free atom in the DFT code (1 atoms): 9 s on 8 vCPUs (AMD EPYC).", "RPBE points that settle a minimum, and its search for lower states, in the DFT code (65 atoms): 31 s on one H100.", "RPBE points that settle a saddle, and its search for lower states, in the DFT code, 5 runs (65 atoms): 24 to 45 s each on one H100.", "r²SCAN+rVV10 relaxation of a clean slab (64 atoms): 18 s on one H100.", "r²SCAN+rVV10 single point of a clean slab, with the search for lower states, in the DFT code (64 atoms): 14 s on one H100.", "PBEsol relaxation of a clean slab (64 atoms): 9 s on one H100.", "PBEsol single point of a clean slab, with the search for lower states, in the DFT code (64 atoms): 12 s on one H100.", "RPBE relaxation of a clean slab (64 atoms): 13 s on one H100.", "RPBE single point of a clean slab, with the search for lower states, in the DFT code (64 atoms): 17 s on one H100."]}